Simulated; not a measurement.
{"formula": "TaMnFeGa", "space_group": "F-43m", "property": "magnetic ground state among collinear orders", "method": {"name": "r²SCAN", "program": "dft", "known_error": "On metals of V to Ni other than oxides and halides in our tests, it told rightly whether a magnet has a net moment or is an antiferromagnet in 82 of 96, made strong magnets' net moments 14% too large on average, and gave moments to 13 of 22 that have no magnetic order. Its competing phases and elements may have used any of our builds. Put on one zero, their energies agreed within 0.13 meV per atom in nine of ten, but about one magnetic run in fifty ended in another state."}, "notes": ["The moments are spins alone, and a site's is that within a sphere whose radius is about 0.4 of its atom's shortest bond.", "The values with spin–orbit coupling rest on a further run, with no atom moved and the spins started along c. All the others leave it out.", "The polarisation is averaged over about 0.1 eV.", "Moments that are too large can reverse the polarisation's sign, as they do in iron.", "r²SCAN puts the magnetic metals Cr, Fe and Co too low in energy beside many of their compounds, so one that has been made can seem unstable, most of all where that element is among its competing phases.", "In our tests r²SCAN made most magnetic metals' net moments too large, a few by over half. A weak moment can be several times too large, and even a large one may not be real."], "caution": "Some of these results are doubtful; see the notes after them.", "structure": {"cell": {"a": 6.1}, "sites": [["Ta", "4a", 0, 0, 0], ["Mn", "4c", 0.25, 0.25, 0.25], ["Fe", "4d", 0.75, 0.75, 0.75], ["Ga", "4b", 0.5, 0.5, 0.5]], "relaxed_in": "r²SCAN", "starting_structure": "a calculated one from the Open Quantum Materials Database"}, "values": {"magnetic_order": "ferrimagnetic", "kind_of_order_is_decided_in_this_method": true, "net_moment_μB_per_formula_unit": 4.96, "magnetisation_T": 1.02, "site_moments_μB": {"Ta": -0.58, "Mn": 3.33, "Fe": 2.57}, "spin_polarisation_at_fermi_level_percent": 27, "with_spin_orbit": {"sizes_of_spin_moments_μB": {"Ta": 0.58, "Mn": 3.32, "Fe": 2.55}, "net_spin_moment_μB_per_formula_unit": 4.94}, "without_it_on_the_same_k_points": {"sizes_of_spin_moments_μB": {"Ta": 0.58, "Mn": 3.32, "Fe": 2.56}, "net_spin_moment_μB_per_formula_unit": 4.95}, "list_of_orders": [{"order": "parallel spins on Mn and Fe with Ta opposed", "energy_meV_per_magnetic_atom": 0}, {"order": "spins opposed in 1/4 of the Fe–Mn pairs at 3.05 Å and none of the Mn–Mn pairs at 4.31 Å", "energy_meV_per_magnetic_atom": 48}, {"order": "spins opposed in 1/6 of the Fe–Mn pairs at 3.05 Å and 1/3 of the Mn–Mn pairs at 4.31 Å", "energy_meV_per_magnetic_atom": 61}]}, "ground_state": {"method": "r²SCAN", "program": "dft", "energy_above_hull_meV_per_atom": 107}, "notes_on_the_results": {"notes": ["By their coarse meshes of k-points, the list's energies can be several meV off.", "This is the lowest state found from ten collinear starts. The list's distances and energies, per Mn or Fe atom, are from rougher runs with fewer k-points, on the structure relaxed from parallel spins. With the two compared states relaxed and with the full k-points, the best other state of short period whose large spins aren't parallel (spins opposed in 1/3 of the Fe–Mn pairs at 3.05 Å and 2/3 of Mn–Mn at 4.31 Å) lies 88 meV per Mn or Fe atom higher. An order that turns over less often, as with two layers up and two down, or unevenly, as with one spin in four, lies closer to parallel spins, at +43 meV per Mn or Fe atom with the full k-points, but isn't counted as the best other state. At least one more order whose period is longer than the shortest in its direction lies closer too, and isn't counted either. The list leaves out further states, from +79 up."]}}